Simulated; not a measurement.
{"formula": "Ba2PuO5", "space_group": "C2/c", "property": "relaxed structure and formation energy", "method": {"name": "r²SCAN", "program": "dft", "known_error": "On compounds of Pa to Cm in our tests, with or without rVV10, it missed over 50 measured formation enthalpies by 0.07 to 0.08 eV per atom and 147 volumes by 2.2% on average."}, "notes": ["A learned potential took the relaxation's first steps, and DFT finished it. No distortion of lower symmetry was looked for, except any that an order of spins or orbitals brings, so the crystal may be unstable against one.", "The values with spin–orbit coupling rest on a further run, with no atom moved and the spins started along c. All the others leave it out. With Pa to Cm we haven't tested the coupling's effect on the formation energy against measurement, and it can differ much between functionals and between programs.", "The hull is built from a list of measured and predicted phases of these elements, in the same method. Most of those were relaxed by a learned potential and then loosely by DFT, which in a few left the potential's cell as it was.", "In our tests the cohesive energies of Th to Cm missed by up to 1 eV per atom.", "The density takes Pu's mass number as 244.", "A label such as O1 counts that element's sites, in the structure's order.", "The formation energy is relative to bcc Ba, distorted δ-Pu (not its usual form, antiferromagnetic in r²SCAN, unlike the real metal) and O₂ molecules.", "Our list of phases has no other structure of this formula, so none was compared.", "A partly filled 5f shell has several states in r²SCAN, and a calculation can end in one that is up to 0.1 eV per atom above the lowest, with another gap and another ranking of the magnetic orders.", "The moments on plutonium are the spins alone, without the orbital moment, which opposes the spin and is usually as large or larger. The real moments on plutonium, and their order, may be quite different, or they may vanish.", "Plutonium has no stable isotope, so this crystal is radioactive.", "Its gap is called direct or indirect in the zone of the magnetic cell, which is twice as large as the crystal's primitive cell and folds its bands. r²SCAN puts the filled 5f levels of plutonium too high and the empty ones too low, so the real gap may be much wider than r²SCAN's, as it was by 1.5 to 2 eV in our tests of three dioxides.", "With spin–orbit coupling a gap in r²SCAN is usually too narrow, so it needn't be nearer the real one than the gap without.", "r²SCAN can choose the wrong magnetic order, or give one to a crystal that really has none."], "caution": "Some of these results are doubtful; see the notes after them.", "structure": {"cell": {"a": 12.137, "b": 5.948, "c": 8.446, "beta": 109.61}, "sites": [["Ba", "8f", 0.1657, 0.4623, 0.3308], ["Pu", "4a", 0, 0, 0], ["O", "4e", 0, 0.1168, 0.25], ["O", "8f", 0.128, 0.2153, 0.032], ["O", "8f", 0.1294, 0.2367, 0.5933]], "relaxed_in": "r²SCAN", "before_relaxation": {"source": "a calculated one from the Alexandria database", "space_group": "C2/c", "cell": {"a": 12.27, "b": 6.03, "c": 8.487, "beta": 109.67}, "sites": [["Ba", "8f", 0.1667, 0.4635, 0.3311], ["Pu", "4a", 0, 0, 0], ["O", "4e", 0, 0.107, 0.25], ["O", "8f", 0.1268, 0.2186, 0.0325], ["O", "8f", 0.1292, 0.236, 0.5921]]}}, "values": {"formation_energy_eV_per_atom": -3.041, "energy_above_hull_meV_per_atom": 0, "cohesive_energy_eV_per_atom": 5.73, "band_gap_eV": 0.91, "gap_is_direct": true, "least_direct_gap_eV": 0.91, "density_g_per_cm3": 6.92, "volume_Å3_per_atom": 17.95, "magnetic_order": "antiferromagnetic", "kind_of_order_is_decided_in_this_method": false, "net_moment_μB_per_formula_unit": 0.0, "formation_energy_with_spin_orbit_eV_per_atom": -3.102, "band_gap_with_spin_orbit_eV": 0.79, "dimensions_of_bonding": 3, "is_polar": false, "nearest_neighbours_Å": {"Pu–O": 1.96, "Ba–O": 2.61}, "neighbours": {"Ba": "7 O at 2.61 to 2.82 Å", "Pu": "6 O (2 at 1.96, 2 at 2.06 and 2 at 2.22 Å) [PuO₆ octahedron, uneven bonds, angles 85 to 95°]", "O1": "2 Pu at 2.22 Å (144° apart) and 2 Ba at 2.79 Å", "O2": "1 Pu at 1.96 Å and 3 Ba (1 at 2.70 and 2 at 2.82 Å)", "O3": "1 Pu at 2.06 Å and 3 Ba (1 at 2.61, 1 at 2.63 and 1 at 2.75 Å)"}, "shortest_distances_of_other_pairs_Å": {"Ba–Ba": 3.79, "Ba–Pu": 3.83}, "lowest_mixture_of_other_formulas": [{"formula": "Ba3PuO6", "space_group": "P2_1/c", "share_of_atoms": 0.625, "formation_energy_eV_per_atom": -3.014, "structure_is_by_analogy": true}, {"formula": "BaPuO4", "space_group": "Pbcm", "share_of_atoms": 0.375, "formation_energy_eV_per_atom": -3.025, "structure_is_by_analogy": true}], "energy_above_that_mixture_meV_per_atom": -23}, "notes_on_the_results": {"notes": ["Through its 7 O, Ba shares edges with 6 Ba and 3 Pu, and corners with 1 Ba and 2 Pu. Through its 6 O, Pu shares edges with 6 Ba, and corners with 4 Ba and 2 Pu (Pu–O–Pu 144°).", "The relaxed crystal is itself among the listed phases, one from Alexandria.", "The magnetic order is undecided, since the lowest states are too close to rank with confidence.", "The gap depends on the order: in r²SCAN and on the same k-points, another state, with a net moment of 2.0 μB per formula unit, has a gap that is 0.10 eV narrower.", "Its band edges weren't searched for again with spin–orbit coupling, so its gap with that may be too wide."]}, "run_times": {"relaxation_and_ground_state": ["The learned potential PET-OMat, first guess at the structure, which DFT may not use (16 atoms): 13 s on 4 vCPUs (AMD EPYC).", "r²SCAN single point, 7 runs (16 atoms): from 14 s (48 k-points, light settings) to 75 s (36 k-points, spin-polarised) on 4 vCPUs (Intel Xeon), summing to 6.0 min.", "r²SCAN single point, 21 runs (spin-polarised): from 23 s (32 atoms, 24 k-points, light settings) to 8.4 min (32 atoms, 120 k-points) on 16 vCPUs, summing to 29 min.", "r²SCAN relaxation (16 atoms, 72 k-points, spin-polarised, 8 steps): 3.3 min on 16 vCPUs (Intel Xeon).", "r²SCAN single point with band energies, 3 runs (32 atoms, spin-polarised): from 74 s (24 k-points, bands at 11 k-points) to 6.4 min (120 k-points, bands at 144 k-points) on 16 vCPUs (Intel Xeon), summing to 12 min.", "r²SCAN+SOC single point with band energies (32 atoms, 24 k-points, bands at 11 k-points): 8.7 min on 16 vCPUs (Intel Xeon).", "Together these used 15 vCPU-hours."]}}